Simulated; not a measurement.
{"formula": "ZnGeSb2", "space_group": "I-42d", "property": "Seebeck coefficient against doping and temperature", "of": {"carriers": "electrons"}, "method": {"name": "Boltzmann equation at a constant relaxation time, on HSE06's bands with spin–orbit coupling, as our own script fitted them to its levels and r²SCAN's", "program": "The DFT code and BoltzTraP2 26.3.1", "known_error": "In our tests on five undoped semimetals at 300 K, it had the wrong sign in two, and missed the measured coefficients by 8 to 79 μV/K, while it gave another, Fe₂VAl, a false gap of about 1 eV. In later tests with the DFT code on ScAs and WSi₂, whose bands overlap by over 1 eV, it had the right signs, and missed their small coefficients by up to 7 μV/K. In our tests on 16 doped crystals with gaps under 1 eV in r²SCAN, it missed 66 measured coefficients by 20 μV/K in the median, and nine in ten by under 70."}, "notes": ["The undoped values hang on the gap, and the coefficient above all on the assumption that electrons and holes have the same relaxation time. At 300 K they hold only for a perfect crystal, since a real one's defects can outnumber so few carriers.", "Each mass is that of one parabolic band with as many electrons and the same conductivity or Seebeck coefficient. Those are of the electrons alone, and count the undoped crystal's own among them.", "The values without an axis are for grains of all orientations side by side.", "While one sign of carrier conducts, the coefficient depends on how the relaxation time changes with energy, and not on its length. The second set of values has scattering in proportion to the density of states, which in doped crystals missed measurements by more, nearly always falling short, and sometimes had the wrong sign.", "Doping only moves the Fermi level in the static crystal's bands, which is crude at 10²¹ per cm³. Phonon drag and polarons are left out, and whether the crystal can be so doped or so heated isn't calculated.", "The remaining notes are on the crystal's structure and ground state.", "With spin–orbit coupling a gap in r²SCAN+rVV10 is usually too narrow, so it needn't be nearer the real one than the gap without."], "caution": "The crystal's structure or ground state is in some doubt; see the notes after the results.", "structure": {"cell": {"a": 6.089, "c": 12.104}, "sites": [["Zn", "4a", 0, 0, 0], ["Ge", "4b", 0, 0, 0.5], ["Sb", "8d", 0.2455, 0.25, 0.125]], "relaxed_in": "r²SCAN+rVV10", "starting_structure": "a calculated one, made by putting other elements into a structure from the Materials Project or the Crystallography Open Database and relaxing it with the learned potential PET-OMat"}, "values": {"net_doping_per_cm3": [1e+18, 1e+19, 1e+20, 1e+21], "seebeck_coefficient_microvolt_per_K": {"300 K": [-377, -204, -91, -34], "600 K": [-495, -328, -168, -65], "900 K": [-228, -381, -227, -92]}, "seebeck_coefficient_with_scattering_by_density_of_states_microvolt_per_K": {"300 K": [-210, -84, -36, -5], "600 K": [-346, -188, -71, -7], "900 K": [-101, -240, -112, -15]}, "seebeck_coefficient_by_axis_microvolt_per_K": {"a": {"300 K": [-377, -203, -90, -35], "600 K": [-494, -326, -167, -67], "900 K": [-232, -380, -226, -95]}, "c": {"300 K": [-377, -206, -93, -33], "600 K": [-497, -331, -170, -63], "900 K": [-219, -382, -228, -88]}}, "conductivity_over_relaxation_time_1e18_per_ohm_m_s": {"300 K": [0.17, 1.6, 14, 99], "600 K": [0.15, 1.4, 13, 94], "900 K": [0.44, 1.3, 12, 87]}, "conductivity_over_relaxation_time_by_axis_1e18_per_ohm_m_s": {"a": {"300 K": [0.17, 1.6, 15, 99], "600 K": [0.16, 1.5, 14, 94], "900 K": [0.45, 1.4, 12, 87]}, "c": {"300 K": [0.16, 1.5, 14, 100], "600 K": [0.15, 1.4, 13, 94], "900 K": [0.44, 1.3, 12, 85]}}, "undoped_seebeck_coefficient_microvolt_per_K": {"300 K": -242, "600 K": -162, "900 K": -130}, "undoped_seebeck_coefficient_with_scattering_by_density_of_states_microvolt_per_K": {"300 K": -447, "600 K": null, "900 K": -23}, "undoped_seebeck_coefficient_by_axis_microvolt_per_K": {"a": {"300 K": -274, "600 K": -171, "900 K": -135}, "c": {"300 K": null, "600 K": -142, "900 K": -119}}, "undoped_conductivity_over_relaxation_time_1e18_per_ohm_m_s": {"300 K": 0.00011, "600 K": 0.041, "900 K": 0.41}, "undoped_conductivity_over_relaxation_time_by_axis_1e18_per_ohm_m_s": {"a": {"300 K": 0.00011, "600 K": 0.041, "900 K": 0.41}, "c": {"300 K": 0.00011, "600 K": 0.041, "900 K": 0.41}}, "undoped_carriers_of_each_sign_per_cm3": {"300 K": 400000000000000.0, "600 K": 1.7e+17, "900 K": 1.9e+18}, "fermi_level_above_the_conduction_band_bottom_eV": {"300 K": [-0.03, 0.04, 0.17, 0.42], "600 K": [-0.14, -0.02, 0.14, 0.4], "900 K": [-0.23, -0.11, 0.09, 0.38]}, "conductivity_mass_in_electron_masses": {"300 K": [0.17, 0.18, 0.2, 0.28], "600 K": [0.19, 0.2, 0.21, 0.3], "900 K": [0.22, 0.22, 0.24, 0.33]}, "seebeck_mass_in_electron_masses": {"300 K": [0.4, 0.46, 0.69, 1.1], "600 K": [0.61, 0.64, 0.78, 1.1], "900 K": [0.78, 0.79, 0.87, 1.1]}, "highest_power_factor_over_relaxation_time_1e10_W_per_m_K2_s": {"300 K": 14, "600 K": 47, "900 K": 82}, "doping_at_that_power_factor_per_cm3": {"300 K": 4e+20, "600 K": 4e+20, "900 K": 5e+20}, "seebeck_coefficient_at_that_power_factor_microvolt_per_K": {"300 K": -56, "600 K": -99, "900 K": -130}, "with_a_coefficient_of_at_least_100_microvolt_per_K": {"highest_power_factor_over_relaxation_time_1e10_W_per_m_K2_s": {"300 K": 12, "600 K": 47}, "doping_at_that_power_factor_per_cm3": {"300 K": 8e+19, "600 K": 4e+20}, "seebeck_coefficient_at_that_power_factor_microvolt_per_K": {"300 K": -100, "600 K": -101}}, "gap_of_these_bands_eV": 0.47}, "ground_state": {"method": "r²SCAN+rVV10", "program": "dft", "energy_above_hull_meV_per_atom": 15, "magnetic_order": "none"}, "notes_on_the_results": {"notes": ["The bands are r²SCAN's, corrected by a fit to HSE06's own levels at 53 k-points. Near the edges the fit misses a point that is left out of it by about 15 meV, on average.", "The bands have a gap of 0.47 eV, against a gap of 0.05 eV in r²SCAN with spin–orbit coupling. HSE06 was made self-consistent on a thin k-mesh, which can widen a narrow gap by about 0.05 eV.", "Within 0.3 eV of their bottom, the conduction bands have minima at Γ (one valley), at the zone-boundary point k = (0.5, 0.5, 0) (2 valleys, 0.02 eV higher) and at the zone-boundary point k = (0, 0, 1) (one valley, shared by 2 bands, 0.23 eV higher). Here k is in the reciprocal axes of the conventional cell. Valleys with a barrier of under 15 meV between them count as one. Where two bands cross, the interpolation can make the crossing look like a valley.", "The sums count the calculated bands' states within 1.2 eV of the band edges, with BoltzTraP2's limit on the Fermi function's argument (fd._FD_XMAX) set to 60. For the second set, our script finds the mean squared velocity at each energy in bins of 0.005 meV, on up to eight randomly shifted k-meshes.", "BoltzTraP2 interpolated the bands from 251 k-points that symmetry leaves distinct, and misses further points near the edges by about 3 meV. As a check, the sums were repeated with those further points in the interpolation, with other random shifts. That changes the given tables of Seebeck coefficients and conductivities by 9% or less, with a coefficient's size taken as at least 86 μV/K and at most 500. Any that it changes by over 10%, or doesn't give, is null, as is an axis's coefficient wherever its conductivity is. So is any mass or power factor that rests on one, or itself changes by over 10%, or whose best doping isn't settled.", "The undoped crystal's own electrons and holes change the coefficient by 10 μV/K or more up to 10¹⁸ per cm³ at 600 K and up to 10¹⁹ at 900 K, and the second set's often at heavier doping and lower temperature too. Those values hang on the gap, and on giving electrons and holes the same relaxation time.", "The highest power factor is sought among the dopings of 10¹⁷ to 10²¹ per cm³ that give the coefficient the carriers' own sign, and leave the Fermi level within 0.5 eV of the gap. At 300 and 600 K its coefficient is under 100 μV/K in size, so the carriers' own conduction of heat would leave a poor thermoelectric.", "The remaining notes are on the crystal's structure and ground state.", "In r²SCAN+rVV10, a gap as narrow as this crystal's is often half the real one, or less."]}, "run_times": {"this_property": ["r²SCAN single point, 2 runs (8 atoms): 6 s (75 k-points) and 12 s (200 k-points) on 4 vCPUs.", "r²SCAN single point with band energies, 3 runs (8 atoms, 5×5×5 k-mesh): from 10 s (bands at 13 k-points) to 24 s (bands at 70 k-points) on 4 vCPUs (AMD EPYC), summing to 45 s.", "r²SCAN+SOC single point with band energies, 6 runs (8 atoms, 75 k-points): from 11 s (bands at 10 k-points) to 44 s (bands at 95 k-points) on 16 vCPUs (AMD EPYC), summing to 2.6 min.", "r²SCAN+SOC single point with band energies, 2 runs (8 atoms, 75 k-points): 22 s (bands at 5 k-points) and 22 s (bands at 3 k-points) on 4 vCPUs (AMD EPYC).", "Gaussian-process model of a hybrid's correction to the bands, 4 runs: 2 to 3 s each on 4 vCPUs (AMD EPYC), summing to 9 s.", "HSE06+SOC single point with band energies, 3 runs (8 atoms, 16 k-points, light settings): from 3.3 min (bands at 15 k-points) to 4.9 min (bands at 18 k-points) on 16 vCPUs (AMD EPYC), summing to 12 min.", "BoltzTraP2, band interpolation and Boltzmann transport, 2 runs (8 atoms, 14 bands): 61 s (287 irreducible k-points) and 64 s (251 irreducible k-points) on 4 vCPUs (Intel Xeon).", "BoltzTraP2, band interpolation and search for valleys (8 atoms, 14 bands, 251 irreducible k-points): 11 s on 4 vCPUs (AMD EPYC).", "Together these used 4.1 vCPU-hours."]}}